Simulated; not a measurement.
{"material": "amorphous SiO₂", "defect": "interstitial Au", "method": "These results are calculated by density functional theory, in the hybrid HSE06 unless a key names another functional. The film is modelled by 6 periodic cells, with no surface, which were chosen from 12 for a low energy, a wide gap and few dangling bonds. First the learned potential PET-MAD-S 1.6 quenched them from the melt at about 80 K/ps, with springs to keep hot anions from pairing. r²SCAN then aged each by keeping whichever of over 100 local disturbances lowered it, and r²SCAN+rVV10 relaxed it to zero stress. Plain r²SCAN then relaxed its atoms once more. Each site is a random hollow of a cell. The film only relaxes about the defect, and isn't melted or annealed with it, so an impurity that was there during growth may be bonded otherwise. The search can move the defect by a bond or more, and to another place at each charge. Our plane-wave PAW DFT code relaxed each charge at fixed volume and spin, first in r²SCAN (500 eV) from distorted starts and from the neighbouring charges' structures, and then in HSE06 (450 eV) from the best of those, at the k-point (¼, ¼, ¼), with Γ too for the band edges. Spin–orbit coupling and zero-point motion are left out. Charged cells have Kumagai and Oba's correction, and vertical levels that of Gake et al., both in our own code, with the film's dielectric constants from perturbation theory in r²SCAN, at Γ in one to three of its cells.", "known_error": "In our tests, mostly on vacancies, H and main-group guests in oxides and nitrides, a site's thermodynamic level in HSE06 moved by 0.05 eV in VASP at the same structures (root mean square), by 0.2 in a cell four times as large, and by 0.2 with 60% more starts, which moved a mean of six sites by 0.1. Most hardly moved, and a few by 1 eV or more. Those starts moved HSE06's vertical levels by 0.4 eV, and formation energies in both HSE06 and r²SCAN by 0.2, apart from two sites in Si₃N₄. Where we compared them, HSE06's gaps of such cells lay from about 1.5 eV under measured ones (SiO₂ and AlN) to about 1 over (Nb₂O₅), so whether a level near an edge is in a real film's gap isn't settled.", "check_against_measurements": "In HSE06, eleven vertical levels in amorphous oxides were 0.9 eV from measured absorption, photoemission and detrapping energies (root mean square), which misses our bar of 0.6, though an absorption also has the attraction that these leave out. The error in a change was 1.2 eV, against 2.1 for predicting none. HSE06's thermodynamic levels in two silicate glasses failed against redox potentials in melts: under 80% of pairs were in order, and changes were worse than predicting none. A melt compensates each charge and these cells don't, and the errors follow the defect's charge, by about 1 eV for each unit.", "warnings": ["Some of these results are doubtful; see the notes after them."], "definitions": "A level is the Fermi level at which two relaxed charges are equal in energy, whatever barrier lies between them. A vertical level keeps the atoms of its first charge, and has no attraction between electron and hole. Each method's edges are its own highest filled and lowest empty levels of the same cell with nothing added. They can be tail states, and they and the film's own traps can lie on the miscoordinated atoms that a fast quench leaves. U is the level at which a charge gains an electron less that at which it loses one. It is given only at sites where every carrier is on or beside the defect, and the spin on the Au changes in both steps with no bond between anions made or broken, so its mean needn't be the difference of the mean levels. A carrier counts as spread if under about half of it lies in a sphere of 15 atoms' volume. So small a cell can't hold a shallow, hydrogen-like state. A state with no unpaired electron is spin-restricted. Each method has its own state of each charge, which is the lowest that it found, except that one with a spread carrier has to be 0.7 eV lower to count, and one with a carrier trapped elsewhere 0.5 eV. Charges that weren't tried can be lower, as the film itself can trap further carriers. A bond is any contact within 0.45 Å of the covalent radii's sum that no third atom bridges at over 80°. Formation energies have the Fermi level at the method's own valence edge, and exchange atoms with fcc Au. They leave out what the glass itself gained, where undoing the defect shows a gain. If the Au held all the change, its formal valence would be the charge. An atom's spin or share is that in its Voronoi cell.", "charges_tried": ["+2", "+1", "0", "−1"], "charges_left_out_as_too_large_for_the_cell": ["+3"], "site": "4 of 6", "place_angstrom": [6.51, 11.29, 7.59], "the_host_cells_atoms_by_number_of_bonds_in_r2scan": {"O": {"2": 72}, "Si": {"4": 36}}, "structure_before_relaxing_made_from_the_r2scan_host": {"lattice_angstrom": [[11.41, 0.223, 0.147], [0.223, 12.046, -0.093], [0.147, -0.094, 12.041]], "positions_angstrom": {"O1": [6.45, 6.72, 9.76], "O2": [2.23, 5.91, 9.3], "O3": [4.02, 2.93, 5.45], "O4": [10.4, 8.56, 7.47], "O5": [5.74, 7.65, 3.22], "O6": [7.11, 5.96, 4.76], "O7": [0.32, 7.21, 5.34], "O8": [8.82, 6.35, 10.98], "O9": [1.37, 2.46, 5.57], "O10": [2.19, 7.84, 0.59], "O11": [10.82, 7.59, 9.81], "O12": [8.54, 3.82, 3.38], "O13": [9.56, 9.75, 0.67], "O14": [0.62, 6.13, 2.06], "O15": [2.11, 3.49, 10.1], "O16": [2.99, 0.72, 0.73], "O17": [9.32, 1.79, 11.4], "O18": [7.53, 3.39, 10.34], "O19": [2.1, 5.39, -0.1], "O20": [8.38, 8.29, 9.2], "O21": [4.98, 0.57, 4.84], "O22": [0.73, 9.84, 1.33], "O23": [10.17, 10.09, 9.67], "O24": [11.16, 5.97, 7.54], "O25": [3.62, 11.52, 2.97], "O26": [10.0, 3.88, 6.52], "O27": [7.49, 8.54, 4.92], "O28": [10.43, 8.42, 2.69], "O29": [8.2, 3.86, 0.78], "O30": [3.13, 5.92, 2.19], "O31": [2.86, -0.24, 10.22], "O32": [2.95, 11.1, 7.57], "O33": [11.42, 5.29, 10.76], "O34": [10.65, 7.32, 0.34], "O35": [8.27, 2.16, 5.46], "O36": [7.47, 8.48, 11.68], "O37": [3.11, 10.21, 0.08], "O38": [9.35, 5.94, 2.15], "O39": [6.85, 1.59, 12.06], "O40": [8.44, 2.44, 8.03], "O41": [0.8, 11.22, 8.96], "O42": [5.89, 10.27, 3.75], "O43": [2.76, 7.3, 4.4], "O44": [5.35, 11.64, 11.32], "O45": [9.19, 6.81, 5.99], "O46": [11.1, 11.71, 11.49], "O47": [2.26, 4.69, 4.49], "O48": [6.73, 4.58, 8.16], "O49": [2.59, 4.38, 7.09], "O50": [1.54, 11.88, 5.49], "O51": [7.61, 9.15, 2.22], "O52": [5.39, 0.44, 1.81], "O53": [3.8, 2.08, 2.99], "O54": [6.28, 2.6, 3.87], "O55": [11.81, 1.99, 10.95], "O56": [10.29, 11.2, 2.79], "O57": [11.46, 3.49, 8.66], "O58": [3.84, 10.42, 5.31], "O59": [6.74, 5.4, 2.25], "O60": [1.11, 9.35, 10.81], "O61": [11.14, 1.33, 4.03], "O62": [2.44, 7.03, 6.97], "O63": [10.72, 1.42, 1.46], "O64": [1.68, 9.3, 5.96], "O65": [4.7, 5.42, 4.09], "O66": [1.8, 1.4, 8.53], "O67": [9.22, 4.8, 8.84], "O68": [4.54, 5.96, 8.07], "O69": [8.6, 1.27, 3.06], "O70": [7.46, 11.13, 0.4], "O71": [6.77, 7.05, 7.12], "O72": [10.57, 1.37, 6.57], "Si73": [7.89, 2.45, 3.93], "Si74": [8.23, 4.77, 2.11], "Si75": [3.82, 0.72, 2.11], "Si76": [6.12, 0.23, 0.39], "Si77": [1.97, 6.35, 1.17], "Si78": [8.0, 2.65, 11.69], "Si79": [2.95, 5.78, 7.85], "Si80": [3.76, 11.54, 11.54], "Si81": [0.41, 1.15, 5.37], "Si82": [2.25, 11.88, 8.77], "Si83": [7.95, 3.77, 8.85], "Si84": [1.83, 7.72, 5.65], "Si85": [2.46, 10.69, 6.08], "Si86": [10.61, 7.2, 6.61], "Si87": [1.05, 2.46, 9.49], "Si88": [10.56, 6.99, 1.92], "Si89": [4.66, 11.19, 4.19], "Si90": [10.52, 4.55, 7.9], "Si91": [2.54, 3.59, 5.66], "Si92": [7.95, 9.63, 0.71], "Si93": [9.93, 8.66, 9.0], "Si94": [10.43, 6.55, 10.97], "Si95": [10.15, 0.79, 2.86], "Si96": [11.5, 10.68, 10.33], "Si97": [10.6, 9.87, 1.92], "Si98": [6.05, 6.09, 3.54], "Si99": [10.74, 1.23, 11.89], "Si100": [1.75, 9.32, 0.18], "Si101": [3.17, 5.84, 3.8], "Si102": [6.7, 8.92, 3.54], "Si103": [7.73, 7.46, 10.43], "Si104": [1.66, 4.98, 10.49], "Si105": [4.8, 2.09, 4.31], "Si106": [9.32, 2.41, 6.65], "Si107": [7.63, 7.13, 5.74], "Si108": [6.13, 6.09, 8.27], "Au109": [6.51, 11.29, 7.59]}}, "gap_in_hse06_ev": 7.47, "gap_in_r2scan_ev": 6.37, "levels": [{"charges": "+2/+1", "above_valence_edge_in_hse06_ev": -0.19, "below_conduction_edge_in_hse06_ev": 7.66, "above_valence_edge_in_r2scan_ev": -0.81, "notes_on_hse06": ["Here it lies below the valence edge, so charge +2 is at best metastable."]}, {"charges": "+1/0", "above_valence_edge_in_hse06_ev": 3.9, "below_conduction_edge_in_hse06_ev": 3.57, "above_valence_edge_in_r2scan_ev": 3.25}, {"charges": "0/−1", "above_valence_edge_in_hse06_ev": 5.17, "below_conduction_edge_in_hse06_ev": 2.3, "above_valence_edge_in_r2scan_ev": 4.02}], "vertical_levels": [{"from_charge": "+2", "to_charge": "+1", "above_valence_edge_in_hse06_ev": 1.15, "below_conduction_edge_in_hse06_ev": 6.32}, {"from_charge": "+1", "to_charge": "+2", "above_valence_edge_in_hse06_ev": -0.85, "below_conduction_edge_in_hse06_ev": 8.33, "notes_on_hse06": ["Here it lies within the valence band."]}, {"from_charge": "+1", "to_charge": "0", "above_valence_edge_in_hse06_ev": 6.63, "below_conduction_edge_in_hse06_ev": 0.84}, {"from_charge": "0", "to_charge": "+1", "above_valence_edge_in_hse06_ev": 1.5, "below_conduction_edge_in_hse06_ev": 5.97}, {"from_charge": "0", "to_charge": "−1", "above_valence_edge_in_hse06_ev": 6.27, "below_conduction_edge_in_hse06_ev": 1.2}, {"from_charge": "−1", "to_charge": "0", "above_valence_edge_in_hse06_ev": 3.68, "below_conduction_edge_in_hse06_ev": 3.8}], "u_by_charge_in_hse06_ev": {"+1": 4.09, "0": 1.27}, "states_in_hse06": [{"charge": "+2", "unpaired_electrons": 1, "carriers": "on or beside the defect", "formation_energy_in_r2scan_ev": 0.66, "correction_included_in_hse06_ev": 2.15, "bonds_of_the_added_Au": "O at 2.08, O at 2.09, O at 2.35 Å", "atoms_with_most_spin": [{"atom": "Au109", "spin": 0.62}, {"atom": "O2", "spin": 0.12, "from_the_added_atom_angstrom": 2.3, "bonds": "Si at 1.67, Si at 1.68, Au at 2.35 Å"}], "other_minima": [{"uncorrected_energy_over_this_in_hse06_ev": 0.16, "unpaired_electrons": 1}], "unpaired_electrons_tried_in_either_method": [1], "starts": {"HSE06": 2, "r²SCAN": 19}, "largest_force_ev_per_angstrom": 0.013, "relaxed_positions_of_atoms_that_moved_over_0.15_angstrom": {"O2": [2.33, 5.93, 9.43], "O17": [9.26, 1.6, 11.46], "O19": [2.15, 5.31, 0.01], "O30": [3.1, 6.14, 2.33], "O32": [3.13, 11.28, 7.53], "O41": [0.99, 10.96, 8.82], "O43": [2.93, 7.23, 4.75], "O46": [11.35, 11.75, 11.38], "O55": [11.7, 2.16, 11.0], "O60": [1.16, 9.25, 10.69], "O62": [2.34, 7.12, 7.31], "O64": [1.79, 9.32, 6.26], "O66": [1.63, 1.38, 8.57], "Si84": [1.88, 7.78, 5.81], "Au109": [1.79, 8.17, 9.02]}}, {"charge": "+1", "unpaired_electrons": 0, "carriers": "on or beside the defect", "lowest_of_the_charges_tried_at_fermi_levels": "below 3.90 eV", "formation_energy_in_r2scan_ev": -0.15, "correction_included_in_hse06_ev": 0.66, "bonds_of_the_added_Au": "O at 2.08, O at 2.08 Å", "other_minima": [{"uncorrected_energy_over_this_in_hse06_ev": 0.58, "unpaired_electrons": 0}], "unpaired_electrons_tried_in_either_method": [0, 2], "starts": {"HSE06": 2, "r²SCAN": 18}, "largest_force_ev_per_angstrom": 0.031, "relaxed_positions_of_atoms_that_moved_over_0.15_angstrom": {"Au109": [5.68, 15.6, 6.75]}}, {"charge": "0", "unpaired_electrons": 1, "carriers": "on or beside the defect", "lowest_of_the_charges_tried_at_fermi_levels": "above 3.90 eV and below 5.17 eV", "formation_energy_in_r2scan_ev": 3.1, "bonds_of_the_added_Au": "none", "atoms_with_most_spin": [{"atom": "Au109", "spin": 0.86}], "unpaired_electrons_tried_in_either_method": [1], "starts": {"HSE06": 1, "r²SCAN": 32}, "largest_force_ev_per_angstrom": 0.013, "relaxed_positions_of_atoms_that_moved_over_0.15_angstrom": {"Au109": [6.85, 11.37, 7.83]}}, {"charge": "−1", "unpaired_electrons": 0, "carriers": "on or beside the defect", "lowest_of_the_charges_tried_at_fermi_levels": "above 5.17 eV", "formation_energy_in_r2scan_ev": 7.12, "correction_included_in_hse06_ev": 0.17, "bonds_of_the_added_Au": "Si at 2.43 Å", "other_minima": [{"uncorrected_energy_over_this_in_hse06_ev": 0.45, "unpaired_electrons": 0}], "unpaired_electrons_tried_in_either_method": [0], "starts": {"HSE06": 3, "r²SCAN": 21}, "largest_force_ev_per_angstrom": 0.018, "relaxed_positions_of_atoms_that_moved_over_0.15_angstrom": {"O4": [10.42, 8.39, 7.47], "O17": [9.38, 1.94, 11.38], "O18": [7.46, 3.51, 10.44], "O24": [11.09, 5.74, 7.41], "O26": [9.86, 3.51, 6.65], "O40": [8.24, 2.4, 8.18], "O72": [10.66, 1.24, 6.57], "Si86": [10.59, 7.04, 6.58], "Si90": [10.43, 4.33, 7.88], "Si106": [9.12, 1.93, 6.81], "Au109": [8.5, 11.72, 7.06]}}], "notes_on_the_results": {"warnings": ["HSE06 often shares a hole between two O in silica, as at five of our six sites of Al there, where spin resonance finds it on one."]}}